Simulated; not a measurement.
{"material": "amorphous SiO₂/largely crystalline HfO₂ with an oxide layer of 50% Be and 50% V, at 10.9×10¹⁴ cations/cm²", "family": "thinner and thicker dipole layers between amorphous silica and largely crystalline hafnia", "design": {"dopant": "V", "codopant": "Be", "share": 50, "cations": 12}, "added_cations_1e14_per_cm2": {"Be": 5.44, "V": 5.44}, "method": "Learned potentials made this structure. NEP89 quenched the two films, and PET-MAD relaxed them, and then, with every mass set to 25 u, melted the middle of the stack at 5000 K, held it at 3200 K for 4.5 ps, cooled it to 1400 K in 9 ps and then to 100 K, and relaxed it. r²SCAN at 500 eV (PAW, Γ point, dipole correction) then relaxed it for up to 12 steps, towards 0.12 eV/Å. Atoms tagged 0 stayed where the potentials put them, and those tagged 2 moved as one body. The undoped stacks' and crystalline oxides' values were calculated beforehand in the DFT code, with the same PAW files. A threshold shift is the vacuum step of a blank, which is the same stack with a layer of HfO₂, less this stack's. The blank's layer has as many cations as this one. What HSE06 adds to the blank is taken from a blank with eight. No cell was tested for whether bonds still join the silica to the hafnia.", "check_against_measurements": "At this dose the method failed its check. With La, Al and Y, mean shifts from the blank were 0.37 V off, where predicting no shift gives 0.29, though the three came out in the measured order. From the stack with no layer, which wasn't the check's zero, they were 0.20 V off. The measured values were interpolated or scaled from other doses, and the other elements and quantities are unchecked at this one. No measured shift was compared for Be. No measured shift was compared for V.", "limits": "There is no silicon channel, gate metal or fixed charge, and the layer was put at the interface by hand. The potentials have no explicit long-range electrostatics. PET-MAD's energies favour large dipoles more than r²SCAN's do, so it probably exaggerates differences between layers. The slab's free faces can set its gap. The melt's height is fixed by an assumed volume for each oxide, which the added thickness mostly repeats.", "note": "This is one small glass. Its step scatters from glass to glass by 0.6 to 1.2 V, depending on the layer, so only the mean of many is a prediction. A state's shares are as the DFT code divides it among the atoms, and another division would give other shares.", "zero_of_the_shifts": "The blank only adds HfO₂ to HfO₂, which should shift nothing, yet its vacuum step lies 0.41 ± 0.05 V from that of the stack with no layer, for an unknown cause. So the zero of these shifts is unsure by about that much, and those from the blank were mostly more negative than the measured ones. This layer's mean shift is negative from the blank and positive from the stack with no layer, so the calculation doesn't show which way it moves a threshold.", "threshold_shift_of_all_cells_V": {"mean": -0.042, "standard_error": 0.078, "cells": 124, "mean_from_the_stack_with_no_layer": 0.357}, "r2SCAN": {"vacuum_step_hafnia_less_silica_eV": -1.575, "slab_gap_eV": 2.184, "highest_filled_state_shares": {"O": 0.95, "Si": 0.0, "Hf": 0.05, "Be": 0.0, "V": 0.0}, "lowest_empty_state_shares": {"O": 0.26, "Si": 0.0, "Hf": 0.01, "Be": 0.01, "V": 0.72}, "threshold_shift_V": -0.264, "largest_force_left_eV_per_angstrom": 0.09, "dopants": {"Be": {"effective_coordination_number": 3.24, "oxygen_bond_angstrom": 1.592, "share_of_its_oxygens_on_Si": 0.26, "share_of_its_oxygens_on_Hf": 0.37}, "V": {"effective_coordination_number": 3.95, "oxygen_bond_angstrom": 1.724, "share_of_its_oxygens_on_Si": 0.08, "share_of_its_oxygens_on_Hf": 0.5}}, "Si_O_Si_bridges": 44, "oxygens_on_one_Si": 8, "O_O_bonds": 0}, "structure_from_the_learned_potentials": {"cell_angstrom": [10.5, 10.5, 30.0], "elements": "O O O O O Si Si O O O O O O O Si O O Si O O O Si Si Si Si O O Si O O O Si O Si O O O O O O O Si O O O Si O Si O O Si Si O O Si O Si O O Si Si O O O Si O Si O O Si O Si O O O O Hf Hf O Hf Hf O O O O O O O O Hf O O Hf Hf O Hf O Hf Hf O O O Hf O Hf Hf O Hf O Hf O O O O Hf O Hf Hf O Hf O Hf O Hf O O O O O O O O O O O O O O O Hf Hf Hf O O Be V O O V V V O O O Be O O O O O Be O Be V Be O O Be O O O O O O O O V", "tags": "000100001100000111100001011101001111100100100110101111101101001110011110211212212211111222212122211111211222112122121222111211122212112221212112111111111111111111111111111111111", "positions_angstrom": [[8.595, 2.858, 5.23], [7.49, 2.323, 7.54], [4.572, 2.184, 7.825], [4.394, 6.362, 12.075], [8.938, 7.068, 8.482], [7.246, 3.088, 6.131], [4.482, 1.883, 6.235], [7.182, 4.684, 6.414], [7.782, 5.722, 10.69], [4.93, 0.048, 9.359], [0.291, 10.341, 7.895], [3.583, 8.041, 5.778], [9.866, 8.601, 6.188], [5.073, 6.066, 6.342], [10.054, 2.414, 5.832], [5.485, 4.758, 14.814], [1.861, 5.74, 12.03], [4.9, 1.664, 9.305], [3.737, 2.169, 10.32], [5.875, 2.416, 5.551], [7.478, 7.368, 6.38], [3.532, 6.531, 6.382], [8.811, 2.454, 8.462], [4.498, 7.957, 11.761], [6.568, 6.095, 6.917], [8.787, 3.744, 9.397], [2.504, 10.046, 10.385], [3.84, 2.232, 11.941], [2.935, 6.519, 7.903], [3.384, 4.969, 10.015], [10.207, 0.818, 5.494], [3.209, 9.513, 6.366], [3.502, 3.758, 12.375], [10.112, 8.89, 11.716], [0.86, 9.68, 12.425], [10.177, 3.834, 13.938], [9.005, 1.15, 9.383], [2.65, 5.409, 5.568], [6.499, 6.269, 8.538], [6.307, 2.134, 9.951], [4.184, 0.282, 5.99], [2.167, 3.931, 6.11], [0.971, 5.786, 9.567], [8.343, 9.506, 8.007], [10.048, 2.59, 7.442], [7.645, 6.881, 9.549], [2.875, 1.037, 12.53], [9.527, 10.202, 8.904], [9.985, 4.72, 11.504], [0.786, 3.398, 5.406], [3.325, 5.19, 11.634], [2.375, 10.059, 12.006], [10.006, 9.434, 10.208], [4.303, 8.169, 10.167], [0.529, 5.905, 11.132], [2.064, 4.099, 7.744], [3.708, 9.499, 9.443], [3.354, 8.848, 12.533], [1.741, 9.798, 5.77], [8.536, 4.315, 10.878], [8.673, 8.107, 7.212], [3.147, 9.31, 7.968], [10.373, 7.306, 11.562], [5.86, 8.649, 12.415], [4.24, 4.733, 15.97], [3.262, 2.797, 5.705], [2.335, 5.307, 8.815], [7.334, 8.239, 10.315], [7.366, 0.459, 11.83], [6.757, 1.922, 11.508], [8.722, 9.15, 12.528], [0.245, 10.005, 6.304], [3.908, 2.742, 24.703], [5.209, 2.492, 21.136], [9.305, 2.619, 18.86], [1.466, 2.741, 24.764], [9.302, 1.103, 20.5], [2.616, 4.491, 24.338], [9.116, 7.99, 22.749], [7.697, 0.7, 16.441], [0.027, 6.24, 23.239], [9.156, 9.746, 24.7], [0.854, 4.519, 19.541], [0.408, 0.705, 18.986], [2.158, 8.006, 15.641], [3.8, 4.646, 19.333], [2.466, 2.678, 20.904], [9.156, 2.745, 24.702], [6.714, 2.743, 24.757], [2.615, 0.99, 24.337], [6.396, 0.993, 22.938], [6.519, 9.84, 17.304], [7.862, 4.492, 24.331], [2.476, 4.634, 20.694], [1.466, 9.739, 24.762], [0.029, 2.742, 23.233], [9.118, 0.999, 22.746], [8.244, 3.745, 17.413], [3.664, 1.237, 20.664], [4.606, 8.05, 18.879], [6.902, 7.286, 18.627], [6.916, 2.188, 17.537], [2.615, 7.989, 24.339], [9.025, 7.788, 16.838], [9.446, 4.239, 20.519], [5.277, 6.243, 23.229], [6.391, 4.493, 22.94], [7.862, 7.992, 24.331], [0.227, 6.279, 14.655], [6.303, 9.206, 19.115], [3.868, 0.993, 22.752], [4.103, 3.278, 16.584], [6.715, 6.243, 24.755], [3.908, 9.745, 24.709], [5.324, 5.848, 18.926], [3.867, 7.997, 22.752], [0.236, 7.909, 20.604], [7.865, 0.993, 24.329], [1.144, 0.992, 22.948], [0.031, 9.74, 23.233], [10.098, 6.119, 21.181], [6.446, 2.349, 19.59], [10.443, 2.666, 21.193], [5.278, 2.742, 23.23], [10.356, 3.761, 17.037], [7.945, 2.788, 20.868], [4.46, 1.65, 18.833], [1.142, 4.493, 22.952], [1.468, 6.24, 24.77], [3.911, 6.243, 24.706], [10.355, 9.823, 21.137], [6.716, 9.743, 24.757], [5.132, 9.711, 20.922], [9.068, 8.094, 19.476], [9.113, 4.498, 22.747], [3.864, 4.496, 22.749], [9.156, 6.242, 24.711], [5.023, 6.471, 20.973], [1.144, 7.987, 22.95], [5.809, 9.184, 14.413], [5.277, 9.743, 23.234], [3.772, 8.052, 20.674], [4.768, 5.827, 17.041], [6.393, 7.994, 22.94], [8.302, 0.129, 13.124], [1.599, 9.964, 18.683], [7.307, 10.491, 14.537], [2.881, 5.306, 15.251], [8.609, 7.064, 18.184], [1.569, 6.43, 15.693], [0.368, 2.066, 17.395], [9.516, 0.694, 16.999], [6.745, 4.325, 18.947], [2.422, 10.111, 17.244], [9.695, 5.305, 14.094], [9.239, 5.382, 18.585], [8.13, 5.561, 13.941], [8.344, 2.669, 15.56], [2.647, 9.924, 20.124], [7.604, 5.464, 16.537], [2.975, 9.265, 16.007], [5.38, 1.978, 12.404], [3.613, 2.443, 17.729], [6.874, 5.798, 15.025], [7.313, 9.119, 11.557], [0.976, 8.426, 18.739], [2.114, 6.889, 20.682], [0.388, 4.945, 18.089], [7.445, 0.422, 19.755], [1.965, 2.31, 17.822], [7.76, 3.193, 11.784], [9.432, 1.198, 13.499], [4.22, 9.68, 15.267], [1.12, 6.052, 17.272], [0.684, 1.847, 15.616], [6.377, 7.433, 15.047], [9.826, 2.369, 14.62]]}, "structure_after_r2SCAN": {"cell_angstrom": [10.5, 10.5, 30.0], "elements": "O O O O O Si Si O O O O O O O Si O O Si O O O Si Si Si Si O O Si O O O Si O Si O O O O O O O Si O O O Si O Si O O Si Si O O Si O Si O O Si Si O O O Si O Si O O Si O Si O O O O Hf Hf O Hf Hf O O O O O O O O Hf O O Hf Hf O Hf O Hf Hf O O O Hf O Hf Hf O Hf O Hf O O O O Hf O Hf Hf O Hf O Hf O Hf O O O O O O O O O O O O O O O Hf Hf Hf O O Be V O O V V V O O O Be O O O O O Be O Be V Be O O Be O O O O O O O O V", "tags": "000100001100000111100001011101001111100100100110101111101101001110011110211212212211111222212122211111211222112122121222111211122212112221212112111111111111111111111111111111111", "positions_angstrom": [[8.595, 2.858, 5.23], [7.49, 2.323, 7.54], [4.572, 2.184, 7.825], [4.386, 6.325, 12.084], [8.938, 7.068, 8.482], [7.246, 3.088, 6.131], [4.482, 1.883, 6.235], [7.182, 4.684, 6.414], [7.809, 5.704, 10.693], [4.945, 0.023, 9.35], [0.291, 10.341, 7.895], [3.583, 8.041, 5.778], [9.866, 8.601, 6.188], [5.073, 6.066, 6.342], [10.054, 2.414, 5.832], [5.865, 4.31, 14.861], [1.866, 5.684, 12.031], [4.915, 1.64, 9.297], [3.753, 2.137, 10.315], [5.875, 2.416, 5.551], [7.478, 7.368, 6.38], [3.532, 6.531, 6.382], [8.811, 2.454, 8.462], [4.496, 7.92, 11.773], [6.568, 6.095, 6.917], [8.81, 3.737, 9.41], [2.512, 10.018, 10.374], [3.853, 2.189, 11.936], [2.935, 6.519, 7.903], [3.387, 4.955, 10.008], [10.207, 0.818, 5.494], [3.209, 9.513, 6.366], [3.524, 3.719, 12.365], [10.126, 8.842, 11.692], [0.874, 9.621, 12.403], [10.568, 3.403, 13.846], [9.007, 1.149, 9.385], [2.65, 5.409, 5.568], [6.499, 6.269, 8.538], [6.328, 2.083, 9.957], [4.184, 0.282, 5.99], [2.167, 3.931, 6.11], [0.964, 5.752, 9.571], [8.343, 9.506, 8.007], [10.048, 2.59, 7.442], [7.652, 6.861, 9.545], [2.873, 1.004, 12.522], [9.527, 10.202, 8.904], [9.995, 4.684, 11.559], [0.786, 3.398, 5.406], [3.334, 5.147, 11.627], [2.384, 10.026, 11.992], [9.996, 9.414, 10.202], [4.32, 8.152, 10.179], [0.539, 5.862, 11.134], [2.064, 4.099, 7.744], [3.722, 9.477, 9.44], [3.354, 8.817, 12.52], [1.741, 9.798, 5.77], [8.546, 4.285, 10.897], [8.673, 8.107, 7.212], [3.147, 9.31, 7.968], [10.395, 7.265, 11.545], [5.892, 8.526, 12.448], [4.596, 4.287, 15.99], [3.262, 2.797, 5.705], [2.335, 5.307, 8.815], [7.317, 8.218, 10.296], [7.392, 0.409, 11.875], [6.776, 1.868, 11.516], [8.721, 9.036, 12.502], [0.245, 10.005, 6.304], [4.198, 2.325, 24.755], [5.523, 2.063, 21.188], [9.659, 2.222, 18.892], [1.756, 2.324, 24.815], [9.61, 0.694, 20.546], [2.906, 4.074, 24.39], [9.406, 7.574, 22.801], [7.95, 0.357, 16.486], [0.317, 5.823, 23.291], [9.446, 9.329, 24.751], [1.192, 4.091, 19.603], [0.684, 0.262, 19.002], [2.45, 7.537, 15.671], [4.13, 4.227, 19.37], [2.796, 2.278, 20.962], [9.446, 2.328, 24.754], [7.004, 2.326, 24.808], [2.905, 0.574, 24.389], [6.686, 0.576, 22.99], [6.849, 9.446, 17.372], [8.152, 4.075, 24.382], [2.818, 4.239, 20.745], [1.756, 9.322, 24.814], [0.319, 2.326, 23.285], [9.408, 0.582, 22.797], [8.59, 3.383, 17.46], [3.973, 0.826, 20.705], [4.948, 7.614, 18.938], [7.213, 6.876, 18.569], [7.244, 1.845, 17.597], [2.905, 7.572, 24.391], [9.423, 7.414, 16.905], [9.783, 3.831, 20.568], [5.567, 5.826, 23.281], [6.681, 4.076, 22.991], [8.152, 7.575, 24.383], [0.543, 5.78, 14.724], [6.664, 8.786, 19.172], [4.158, 0.576, 22.803], [4.425, 2.834, 16.607], [7.005, 5.826, 24.807], [4.198, 9.328, 24.761], [5.636, 5.448, 18.957], [4.157, 7.58, 22.804], [0.504, 7.499, 20.648], [8.155, 0.576, 24.381], [1.434, 0.575, 22.999], [0.321, 9.323, 23.284], [10.4, 5.702, 21.229], [6.755, 1.975, 19.641], [10.754, 2.244, 21.242], [5.568, 2.326, 23.282], [10.692, 3.353, 17.074], [8.272, 2.383, 20.891], [4.768, 1.243, 18.874], [1.432, 4.076, 23.004], [1.758, 5.823, 24.822], [4.201, 5.826, 24.758], [10.656, 9.413, 21.185], [7.006, 9.326, 24.809], [5.442, 9.293, 20.979], [9.298, 7.684, 19.557], [9.403, 4.082, 22.798], [4.154, 4.08, 22.801], [9.446, 5.825, 24.762], [5.316, 6.048, 21.024], [1.434, 7.57, 23.002], [6.105, 8.789, 14.461], [5.567, 9.327, 23.285], [4.085, 7.645, 20.723], [5.116, 5.38, 17.066], [6.683, 7.577, 22.992], [8.334, -0.009, 13.14], [1.88, 9.525, 18.71], [7.458, 10.242, 14.58], [3.253, 4.867, 15.245], [8.927, 6.659, 18.205], [1.912, 5.944, 15.719], [0.656, 1.637, 17.429], [9.765, 0.319, 17.028], [7.094, 3.962, 19.017], [2.704, 9.654, 17.267], [10.061, 4.861, 13.977], [9.61, 5.003, 18.62], [8.482, 5.102, 13.948], [8.671, 2.353, 15.6], [2.951, 9.508, 20.137], [7.979, 5.112, 16.572], [3.25, 8.786, 16.051], [5.392, 1.934, 12.394], [3.919, 2.0, 17.755], [7.246, 5.371, 15.04], [7.326, 9.059, 11.548], [1.237, 7.992, 18.785], [2.416, 6.495, 20.726], [0.742, 4.512, 18.145], [7.756, 0.03, 19.802], [2.272, 1.844, 17.834], [7.779, 3.145, 11.784], [9.58, 0.892, 13.526], [4.513, 9.178, 15.33], [1.546, 5.558, 17.317], [0.945, 1.43, 15.629], [6.765, 7.008, 14.971], [10.116, 2.013, 14.628]]}, "run_times": ["melt and quench of 2 cells with the learned potential PET-MAD, 64 runs (177 atoms): 2,160 to 5,797 s each on 4 vCPUs (AMD EPYC, Intel Xeon).", "r²SCAN relaxation, 128 runs (177 atoms): 133 to 955 s each on 16 vCPUs (AMD EPYC, Intel Xeon).", "HSE06 single point, 4 runs (177 atoms): 702 to 1,275 s each on 16 vCPUs (AMD EPYC, Intel Xeon)."]}